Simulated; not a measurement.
{"fragment": "Ru(tmm)(CO)", "formula": "RuC5H6O", "abbreviations": {"tmm": "trimethylenemethane, C4H6"}, "face": "Ru(10-11)", "about": "Part of a network of reactions for the thermal atomic layer deposition of Ru on itself. The slab was cut from the crystal at rev-vdW-DF2's lattice (a = 2.711, c = 4.276 Å), and is 6.5 Å thick, with its lowest 50% of atoms held. In rev-vdW-DF2 its surface energy is 10% above that of the lowest face that was tried, (0001). In rev-vdW-DF2's tests of this slab with Cl, CO and an adatom, a finer k-mesh than the energies' moved an energy of adsorption by up to 0.02 eV (1.0%), a wider cell (where the site was the same) by 0.008 eV (0.4%), and more held layers by 0.09 eV (4.8%), where the percentages are of those energies' mean size.", "method": "Plane-wave PAW DFT. rev-vdW-DF2 made the structures and vibrations, from starts that learned potentials proposed, and r²SCAN+rVV10, optB88-vdW and RPBE are single points on those structures. optB88-vdW is close kin to rev-vdW-DF2, so their agreement shows little, and RPBE has no dispersion, so it binds large fragments too weakly. A star marks what is adsorbed. Each fragment is alone in its cell on a clean face, where a film that grows is crowded and rough. Energies are electronic, with no zero-point energy unless they say so. The slab is Ru56, with its lowest 28 atoms held, in a cell of 0.93 nm² by 25 Å, with a dipole correction. Its k-mesh is 2×2 shifted for structures and 3×3 for energies, which are extrapolated from a Gaussian smearing of 0.2 eV. Each energy had a search for lower electronic states. rev-vdW-DF2's also tested for a magnet, and the other methods have spin only where it found one. Free molecules and solids were relaxed in rev-vdW-DF2 too, in cells and meshes of their own, and each method has one cutoff for them and the slab. Atoms count as bonded within 1.22 times the sum of their covalent radii plus 0.1 Å, and hollows of different stacking aren't told apart. Wavenumbers are with the slab held still, so by the reduced mass the stretch of a bond to one of its atoms is too low, by up to about half where that atom is much the lighter.", "search": "The learned potential PET-MAD relaxed 112 starts, which were made by docking it at random sites. It then tried 96 changes to the lowest. Another learned potential relaxed 144 more starts. DFT relaxed 6 of the proposed structures. Its state came from none of those searches' starts, but from a second search or a saddle's descent.", "known_errors": ["Against 9 binding energies of H, O and small molecules on Ru, Rh and Ir, derived from measurements, the mean absolute error was 0.33 eV (29% of the mean size) in rev-vdW-DF2, 0.49 (43%) in r²SCAN+rVV10, 0.33 (29%) in optB88-vdW and 0.29 (25%) in RPBE. In rev-vdW-DF2, all of them were too strong. RPBE's error is mostly that of NH₃ and two alkanes, which it binds too weakly or not at all. In rev-vdW-DF2, 7 differences between them of over 0.2 eV (0.61 on average) were 25% off, and 100% had the right sign. So rev-vdW-DF2 missed our pass mark (0.2 eV and 25%, with differences under 50% off and 85% right in sign). Trends between faces are barely tested. No measured case had a halogen, a precursor or a large ligand, or was on Mo or a compound.", "In all 26 whole reactions that were checked against tabulated enthalpies (of metal halides, carbonyls and RuO₄), all four methods put the way from the gaseous precursor to the film too far uphill, by a mean 1.6 to 1.9 eV a molecule (47% to 57% of the mean size). Their spread doesn't show this error, and how it's shared among the steps is unknown.", "A random 75 early fragments were searched again, about three times as hard and from another seed. In rev-vdW-DF2 that found a state over 0.1 eV lower (3% of a mean formation energy) in 6 of them, by at most 0.8 eV. The larger ones among them had had about 50 to 65 starts on PET-MAD, where later ones have 112."], "first_starts_that_became_something_else_on_PET-MAD": {"Ru(tmm)* + CO*": 1, "RuH(CH2C(CH)CH2)(CO)*": 1}, "formation_energy_eV": {"reaction": "Ru(solid) + 5 CH4(g) + H2O(g) → Ru(tmm)(CO)* + 8 H2(g)", "rev-vdW-DF2": 3.6, "r²SCAN+rVV10": 3.93, "optB88-vdW": 3.61, "RPBE": 5.67, "range": "2.07 eV, 49% of their mean size (0.33 eV without RPBE)", "signs": "agree"}, "in_rev-vdW-DF2": {"bonded": "Ru to 4 Ru; C to 2 Ru (×3); C to 1 Ru", "bonds_to_the_slab_Å": {"Ru1–Ru(s)": [2.44, 2.45, 2.71, 2.71], "C2–Ru(s)": [2.22, 2.49], "C5–Ru(s)": [2.16], "C6–Ru(s)": [2.21, 2.51], "C12–Ru(s)": [2.12, 2.13]}, "own_bonds_Å": {"C2–C5": 1.46, "C5–C6": 1.46, "Ru1–C9": 2.08, "C5–C9": 1.47, "Ru1–C12": 2.06, "C12–O13": 1.22}, "bader_charge_e": -0.76, "bader_charges_e": {"Ru1": 0.3, "C2": -0.22, "C5": -0.05, "C6": -0.21, "C9": -0.21, "C12": 0.49, "O13": -1.08}, "work_function_eV": {"clean": 5.2, "with_it": 4.77}, "d_band_centre_of_the_bonded_atoms_when_clean_eV": -1.38, "largest_move_of_a_slab_atom_Å": 0.17, "wavenumbers_cm-1": "84 88 131 144 151 167 182 193 252 303 319 353 371 386 413 458 550 572 704 707 809 909 913 975 984 1005 1009 1266 1289 1363 1369 1377 1583 2803 2807 2910 2973 3023 3024", "poses_and_their_eV_above_it_on_the_structures_mesh": [["Ru to 4 Ru; C to 2 Ru (×3); C to 1 Ru", 0.0], ["Ru to 5 Ru; C to 1 Ru (×3); C to 2 Ru", 0.08], ["Ru to 4 Ru; C to 3 Ru (×2); O to 1 Ru", 0.34], ["Ru to 4 Ru; C to 1 Ru (×2)", 0.55]], "structure_Å": "Ru1 0.00 0.00 1.56; C2 3.60 1.23 1.96; H3 3.07 2.17 2.24; H4 4.68 1.26 2.16; C5 2.90 0.01 2.30; C6 3.62 -1.21 1.96; H7 4.70 -1.22 2.16; H8 3.12 -2.16 2.24; C9 1.56 -0.01 2.93; H10 1.38 -0.92 3.53; H11 1.37 0.90 3.54; C12 -2.06 -0.01 1.64; O13 -2.67 0.00 2.69; Ru(s) 0.84 1.41 -0.25; Ru(s) 0.84 -1.41 -0.25; Ru(s) -1.78 1.41 0.08; Ru(s) -1.78 -1.41 0.09; Ru(s) 3.12 2.73 0.03; Ru(s) 3.16 0.00 0.16; Ru(s) 3.12 -2.73 0.03"}, "run_times": ["a search for a fragment's poses with the learned potential PET-MAD (69 atoms): 526 s on 16 vCPUs (Intel Xeon).", "relaxations with a learned potential, and not DFT (69 atoms): 27 s on one shared H100.", "rev-vdW-DF2 relaxation of a slab, 7 runs (56 to 69 atoms): 27 to 705 s each on 16 vCPUs (AMD EPYC, Intel Xeon).", "rev-vdW-DF2 single point on a slab, with a search for lower electronic states, 4 runs (56 to 69 atoms): 19 to 386 s each on 16 vCPUs (AMD EPYC).", "r²SCAN+rVV10 single point on a slab, with a search for lower electronic states, 2 runs (56 to 69 atoms): 107 to 175 s each on 16 vCPUs (AMD EPYC).", "optB88-vdW single point on a slab, with a search for lower electronic states, 2 runs (56 to 69 atoms): 39 to 68 s each on 16 vCPUs (AMD EPYC, Intel Xeon).", "RPBE single point on a slab, with a search for lower electronic states, 2 runs (56 to 69 atoms): 29 to 50 s each on 16 vCPUs (AMD EPYC, Intel Xeon).", "rev-vdW-DF2 force constants of an adsorbate by finite differences in the DFT code, 3 runs (69 atoms): 290 to 572 s each on 16 vCPUs (AMD EPYC, Intel Xeon)."]}